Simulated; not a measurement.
{"formula": "Sr3W2O9", "space_group": "C2/c", "property": "doping limits", "method": {"name": "r²SCAN supercells of the charged native defects, at one k-point, corrected for their size, and set against HSE06's band edges", "program": "VASP 6.6.1, with our DFT code for the band edges and the permittivity, and pydefect 0.10.1 for the correction", "known_error": "Where two crystals' limits differed by 0.75 eV or more, the one with the lower value had reached the higher measured carrier density in 26 of 26 p-type pairs, mostly against three oxides, and 36 of 47 n-type ones, and in wide gaps the limits can be too hopeful by 0.7 eV or more."}, "notes": ["The limits are from vacancies of Sr, W and O; interstitial Sr, W and O; the antisites O on Sr, O on W, Sr on O, W on O, W on Sr and Sr on W. Of the sites of O, only three were calculated. Net charges are in brackets, with any spin. With its electrons paired, each is taken at its usual charges, or, if it has none, at growing charges of both signs, up to one that is too great for it, and beyond 4 only as far as its ions' full charges lead. Unpaired electrons are tried where one of those states has a level for them. A listed state needn't be the defect's stable one anywhere in the gap, and at a high charge may include carriers that the host traps beside it. The supercell has 84 atoms, and its images lie 9.7 Å apart. There, at one mean-value k-point, away from Γ, VASP relaxed 99 defect structures with PBEsol, and then, with r²SCAN, each defect's best at each charge that it held. A relaxation stops, often at its first step in the second functional, once it is predicted to gain under 4 meV more in the first or 8 meV in the second, and that gain is counted. One that runs out of steps may have up to 50 meV left. The size correction (after Kumagai and Oba) uses a static permittivity of 20 to 72 by axis.", "A limit is the Fermi level at which the first of these native defects costs nothing, and says nothing of whether a dopant dissolves or is shallow.", "The remaining notes are on the crystal's structure and ground state.", "The measured crystal that matches it was made under high pressure, and may be only metastable at normal pressure.", "In a wide-gap oxide of Ti, V, Nb, Ta, Mo or W, the gap in r²SCAN is typically 0 to 15% below the measured edge of absorption, by our tests."], "caution": "Some of these results are doubtful; see the notes after them.", "structure": {"cell": {"a": 9.666, "b": 5.585, "c": 13.778, "beta": 103.15}, "sites": [["Sr", "4e", 0, 0.2405, 0.25], ["Sr", "8f", 0.1036, 0.2517, 0.5629], ["W", "8f", 0.1988, 0.259, 0.844], ["O", "4e", 0, 0.7472, 0.25], ["O", "8f", 0.1163, 0.2061, 0.0906], ["O", "8f", 0.1202, 0.4829, 0.9124], ["O", "8f", 0.158, 0.0075, 0.4061], ["O", "8f", 0.2441, 0.4295, 0.2614]], "relaxed_in": "r²SCAN", "starting_structure": "a measured one from the Crystallography Open Database"}, "values": {"host_band_gap_eV": 4.3, "p_type_limit_above_valence_band_eV": null, "n_type_limit_below_conduction_band_eV": -0.03, "growth_for_these_limits": "the best for each doping", "are_only_lower_bounds": true}, "ground_state": {"method": "r²SCAN", "program": "our DFT code", "energy_above_hull_meV_per_atom": 17, "magnetic_order": "none"}, "notes_on_the_results": {"notes": ["Aligned by the mean electrostatic potential, HSE06's valence-band top lies 0.73 eV below r²SCAN's, and its conduction-band bottom 0.36 eV above r²SCAN's, whose gap is 3.20 eV with the supercell's settings. These values leave out spin–orbit coupling, which narrows the ground state's gap by 0.07 eV. HSE06 can make a gap this wide too narrow, and both limits too hopeful. In our tests the limits were up to 0.7 eV too hopeful in main-group oxides and nitrides, and the gaps fell shortest in salts, while those of titanates and a tantalate were about right. The chemical potentials are bounded by the crystal's competing phases, calculated in our DFT code with r²SCAN at 0 K, and by O₂ at 1000 K and 1 bar, with free energies from CODATA and the NIST-JANAF tables. Any lower form of its own formula is ignored. These energies put the crystal 17 meV per atom above its competing phases of other formulas, which is within the functional's error, so it is taken as level with them, which narrows the chemical potentials' range or fixes them.", "p-type limit: not settled, since the atoms didn't settle around one form of W on O (8+), which might pin first. The structures that did settle put it at 1.57 eV or more, counted from the valence-band top into the gap. With the Fermi level at that value, the O vacancy (2+) costs nothing. This is with chemical potentials, counted from the elements at 0 K, of −5.28 eV for Sr, −7.66 eV for W and −1.10 eV for O, in equilibrium with O₂ gas at 1000 K and 1 bar, solid SrWO₄ from the Materials Project and solid Sr₇W₄O₁₉ from the Materials Project.", "In that growth, with the Fermi level at the valence-band top, the formation energies, in the order in which the donors would pin it, are −3.13 eV for the O vacancy (2+), −4.56 eV for W on Sr (4+), −6.59 eV for interstitial W (6+), −8.31 eV for W on O (8+), −4.62 eV for interstitial W (5+, spin 1/2), −6.38 eV for W on O (7+, spin 1/2), −3.05 eV for Sr on O (4+), −3.74 eV for W on O (6+), −1.38 eV for W on Sr (3+, spin 1/2), −1.40 eV for W on O (5+, spin 1/2), 0.72 eV for Sr on O (3+, spin 1/2), 1.00 eV for W on O (4+), 2.73 eV for interstitial Sr (2+), 4.25 eV for W on O (3+, spin 1/2), 4.34 eV for Sr on O (2+), 5.17 eV for O on Sr (2+), 7.63 eV for W on O (2+), 4.25 eV for O on Sr (+, spin 1/2), 6.54 eV for interstitial Sr (+, spin 1/2) and 7.19 eV for O on W (+, spin 3/2). Where a defect costs more at a greater charge, by these energies it never takes that charge with the Fermi level in the gap. Around the O vacancy (2+), one O atom nearby moves 1.1 Å, to lie between two empty sites, and then has 2 W at 1.88 to 2.50 Å and 2 Sr at 2.54 to 2.61 Å, while 2 other O atoms move 0.7 Å.", "n-type limit: −0.03 eV, counted from the conduction-band bottom into the gap, and so inside the band. Only with the Fermi level there would the Sr vacancy (2−) cost nothing. In a gap this wide, the error in that edge leaves it open whether n-type doping is hindered. This is with chemical potentials, counted from the elements at 0 K, of −2.73 eV for Sr, 0.00 eV for W and −3.65 eV for O, in equilibrium with elemental W, solid SrWO₄ from the Materials Project and solid Sr₇W₄O₁₉ from the Materials Project.", "In that growth, with the Fermi level at the conduction-band bottom, the formation energies, in the order in which the acceptors would pin it, are 0.05 eV for the Sr vacancy (2−), 0.72 eV for interstitial O (2−), 3.07 eV for the W vacancy (6−), 2.56 eV for Sr on W (4−), 4.54 eV for the W vacancy (5−, spin 1/2), 3.82 eV for O on Sr (4−), 7.26 eV for O on W (6−), 4.47 eV for Sr on W (3−, spin 1/2), 8.35 eV for O on W (5−, spin 1/2), 5.20 eV for O on Sr (3−, spin 1/2), 9.02 eV for O on W (4−), 5.26 eV for O on Sr (2−), 3.06 eV for interstitial O (−, spin 1/2), 10.15 eV for O on W (3−, spin 1/2) and 12.16 eV for O on W (2−). For O on Sr (−) there is only a rough estimate from PBEsol, by which it would pin the Fermi level later. Around the Sr vacancy (2−), its 11 nearest O (at first 2.58 to 3.05 Å away) move about 0.1 Å outwards.", "O on Sr (4+), O on Sr (3+) and O on W (2+) are left out, since each doesn't hold that charge here, and takes electrons from the valence band or from distant atoms. O on W (8−), O on W (7−), Sr on O (2−), Sr on O (−), W on O (2−) and W on O (−) are left out, since each doesn't hold that charge here, and gives electrons to the conduction band or to distant atoms. Whether a defect holds a charge was tested only in PBEsol or r²SCAN, so a state that is left out might be held with the Fermi level between r²SCAN's band edge and HSE06's. The n-type limit lies beyond r²SCAN's own band edge, so such a state could pin the Fermi level sooner. One of the runs for O on Sr (4−) gave no usable energy, so a cheaper form may have been missed. A hole or an electron in a wide orbital that is made of a band's own states is taken to move with that band's edge from r²SCAN to HSE06. The formation energies above include that change, which is 1.46 eV for O on Sr (2+) and 0.36 eV for O on Sr (3−, spin 1/2).", "A self-trapped electron in the perfect crystal, which isn't counted here, costs nothing with the Fermi level 0.38 eV below the conduction-band bottom, so by this method it pins the Fermi level there first."]}, "run_times": {"this_property": ["Our DFT code, r²SCAN single point (28 atoms, 30 k-points): 15 s on 4 vCPUs (Intel Xeon 6975P-C).", "Our DFT code, HSE06 single point with band energies (28 atoms, 15 k-points, bands at 5 k-points): 2.0 min on 16 vCPUs (AMD EPYC).", "Our DFT code, r²SCAN single point with band energies (28 atoms, 54 k-points, bands at 4 k-points): 16 s on 4 vCPUs (AMD EPYC 9R45).", "Our DFT code, r²SCAN DFPT Γ-point phonons, permittivity and Born charges with their ground state (28 atoms, 30 k-points, further k-points of its own for the field's response): 6 s on one H100 GPU.", "Our DFT code, r²SCAN DFPT Γ-point phonons with their ground state (28 atoms, 120 k-points): 3.7 min on 16 vCPUs (Intel Xeon).", "pydefect, finite-size charge corrections, 135 runs: 2 to 4 s each on 4 vCPUs (AMD EPYC), summing to 5.6 min.", "Its runs, timed or not, include those on the perfect crystal, and any on an element, but not those behind its hull of competing phases."]}}